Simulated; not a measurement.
{"formula": "C9H21Cl2N3OPt", "space_group": "P-1", "property": "electric field gradients and quadrupole couplings", "method": {"name": "r²SCAN+rVV10", "program": "dft", "known_error": "In our tests on 74 crystals, 83 quadrupole couplings of various elements lay typically 10% from the measured ones, and within 25% four times in five, though small ones can be far off."}, "notes": ["The gradients are for atoms at rest. Vzz is the tensor's principal value of largest size. A coupling is the size of eQVzz/h, for the isotope's tabulated quadrupole moment Q (Stone, IAEA, INDC(NDS)-0833, 2021). A site's number counts its element's sites in the structure's order.", "Spin–orbit coupling is left out, which can move the gradients at and beside Pt. In our tests it moved some heavy elements' by next to nothing, and Bi's in Bi₂Se₃ by over half.", "Our tests had no ²H, and no ¹⁴N in a molecule. Where water or a CH₃, NH₃ or NH₄ group turns, a measured coupling is an average, and can be far smaller.", "The remaining notes are on the crystal's structure and ground state.", "In a crystal of molecules, the gap in r²SCAN+rVV10 was typically 35 to 45% narrower than by G₀W₀ in our tests.", "With spin–orbit coupling a gap in r²SCAN+rVV10 is usually too narrow, so it needn't be nearer the real one than the gap without."], "caution": "Some of these results are doubtful; see the notes after them.", "structure": {"cell": {"a": 7.468, "b": 8.198, "c": 11.813, "alpha": 69.81, "beta": 83.62, "gamma": 85.17}, "sites": [["N", "2i", 0.0938, 0.2313, 0.3164], ["N", "2i", 0.2706, 0.8103, 0.5528], ["N", "2i", 0.3892, 0.8821, 0.9403], ["H", "2i", 0.034, 0.6118, 0.5279], ["H", "2i", 0.0443, 0.455, 0.0946], ["H", "2i", 0.0601, 0.3714, 0.8627], ["H", "2i", 0.1058, 0.4113, 0.6315], ["H", "2i", 0.1578, 0.4882, 0.2758], ["H", "2i", 0.1813, 0.2174, 0.2457], ["H", "2i", 0.1685, 0.2018, 0.3893], ["H", "2i", 0.2597, 1.0972, 0.9782], ["H", "2i", 0.1246, -0.0136, 0.9156], ["H", "2i", 0.221, 0.7209, 0.8177], ["H", "2i", 0.2346, 0.8421, 0.4661], ["H", "2i", 0.2189, 0.7131, 0.0717], ["H", "2i", 0.2928, 0.5167, 0.9167], ["H", "2i", 0.2944, 0.1187, 0.8214], ["H", "2i", 0.4464, 0.6327, 0.0581], ["H", "2i", 0.3974, 0.854, 0.5441], ["H", "2i", 0.3672, 0.571, 0.5412], ["H", "2i", 0.3907, 0.4124, 0.7478], ["H", "2i", 0.3875, 0.7923, 0.1297], ["H", "2i", 0.4894, 0.6114, 0.7192], ["H", "2i", 0.475, 0.0244, 0.2268], ["Pt", "2i", 0.0953, 0.9529, 0.6319], ["C", "2i", 0.035, 0.4187, 0.2842], ["C", "2i", 0.0484, 0.5137, 0.8365], ["C", "2i", 0.0922, 0.5511, 0.6146], ["C", "2i", 0.2345, 0.5816, 0.8305], ["C", "2i", 0.2601, 0.0298, 0.9127], ["C", "2i", 0.2791, 0.6171, 0.6058], ["C", "2i", 0.3599, 0.7467, 0.0569], ["C", "2i", 0.3603, 0.5522, 0.7273], ["C", "2i", 0.4775, 0.1346, 0.1409], ["O", "2i", 0.3659, 0.2593, 0.1236], ["Cl", "2i", 0.109, 0.8789, 0.2855], ["Cl", "2i", 0.3108, 0.1653, 0.5671]], "relaxed_in": "r²SCAN+rVV10", "starting_structure": "a measured one from the Crystallography Open Database"}, "values": {"sites": {"N1": {"Vzz_1e21_V_per_m2": 2.57, "asymmetry": 0.66, "isotope": "14N", "quadrupole_coupling_size_MHz": 1.27, "highest_NQR_line_MHz": 1.16}, "N2": {"Vzz_1e21_V_per_m2": -2.57, "asymmetry": 0.78, "isotope": "14N", "quadrupole_coupling_size_MHz": 1.27, "highest_NQR_line_MHz": 1.2}, "N3": {"Vzz_1e21_V_per_m2": -7.78, "asymmetry": 0.1, "isotope": "14N", "quadrupole_coupling_size_MHz": 3.85, "highest_NQR_line_MHz": 2.98}, "H1": {"Vzz_1e21_V_per_m2": 2.67, "asymmetry": 0.02, "isotope": "2H", "quadrupole_coupling_size_MHz": 0.185, "highest_NQR_line_MHz": 0.14}, "H2": {"Vzz_1e21_V_per_m2": 2.72, "asymmetry": 0.02, "isotope": "2H", "quadrupole_coupling_size_MHz": 0.188, "highest_NQR_line_MHz": 0.142}, "H3": {"Vzz_1e21_V_per_m2": 2.71, "asymmetry": 0.02, "isotope": "2H", "quadrupole_coupling_size_MHz": 0.187, "highest_NQR_line_MHz": 0.141}, "H4": {"Vzz_1e21_V_per_m2": 2.66, "asymmetry": 0.01, "isotope": "2H", "quadrupole_coupling_size_MHz": 0.184, "highest_NQR_line_MHz": 0.138}, "H5": {"Vzz_1e21_V_per_m2": 2.62, "asymmetry": 0.05, "isotope": "2H", "quadrupole_coupling_size_MHz": 0.181, "highest_NQR_line_MHz": 0.138}, "H6": {"Vzz_1e21_V_per_m2": 2.67, "asymmetry": 0.08, "isotope": "2H", "quadrupole_coupling_size_MHz": 0.185, "highest_NQR_line_MHz": 0.142}, "H7": {"Vzz_1e21_V_per_m2": 3.13, "asymmetry": 0.06, "isotope": "2H", "quadrupole_coupling_size_MHz": 0.216, "highest_NQR_line_MHz": 0.165}, "H8": {"Vzz_1e21_V_per_m2": 2.67, "asymmetry": 0.08, "isotope": "2H", "quadrupole_coupling_size_MHz": 0.185, "highest_NQR_line_MHz": 0.142}, "H9": {"Vzz_1e21_V_per_m2": 2.69, "asymmetry": 0.08, "isotope": "2H", "quadrupole_coupling_size_MHz": 0.186, "highest_NQR_line_MHz": 0.143}, "H10": {"Vzz_1e21_V_per_m2": 2.65, "asymmetry": 0.03, "isotope": "2H", "quadrupole_coupling_size_MHz": 0.183, "highest_NQR_line_MHz": 0.139}, "H11": {"Vzz_1e21_V_per_m2": 3.02, "asymmetry": 0.07, "isotope": "2H", "quadrupole_coupling_size_MHz": 0.209, "highest_NQR_line_MHz": 0.16}, "H12": {"Vzz_1e21_V_per_m2": 2.77, "asymmetry": 0.08, "isotope": "2H", "quadrupole_coupling_size_MHz": 0.191, "highest_NQR_line_MHz": 0.147}, "H13": {"Vzz_1e21_V_per_m2": 2.7, "asymmetry": 0.03, "isotope": "2H", "quadrupole_coupling_size_MHz": 0.187, "highest_NQR_line_MHz": 0.141}, "H14": {"Vzz_1e21_V_per_m2": 2.73, "asymmetry": 0.09, "isotope": "2H", "quadrupole_coupling_size_MHz": 0.189, "highest_NQR_line_MHz": 0.146}, "H15": {"Vzz_1e21_V_per_m2": 2.77, "asymmetry": 0.06, "isotope": "2H", "quadrupole_coupling_size_MHz": 0.191, "highest_NQR_line_MHz": 0.146}, "H16": {"Vzz_1e21_V_per_m2": 3.22, "asymmetry": 0.06, "isotope": "2H", "quadrupole_coupling_size_MHz": 0.223, "highest_NQR_line_MHz": 0.171}, "H17": {"Vzz_1e21_V_per_m2": 2.63, "asymmetry": 0.05, "isotope": "2H", "quadrupole_coupling_size_MHz": 0.182, "highest_NQR_line_MHz": 0.139}, "H18": {"Vzz_1e21_V_per_m2": 2.74, "asymmetry": 0.02, "isotope": "2H", "quadrupole_coupling_size_MHz": 0.189, "highest_NQR_line_MHz": 0.143}, "H19": {"Vzz_1e21_V_per_m2": 2.74, "asymmetry": 0.07, "isotope": "2H", "quadrupole_coupling_size_MHz": 0.189, "highest_NQR_line_MHz": 0.145}, "H20": {"Vzz_1e21_V_per_m2": 2.71, "asymmetry": 0.02, "isotope": "2H", "quadrupole_coupling_size_MHz": 0.188, "highest_NQR_line_MHz": 0.141}, "H21": {"Vzz_1e21_V_per_m2": 2.5, "asymmetry": 0.09, "isotope": "2H", "quadrupole_coupling_size_MHz": 0.173, "highest_NQR_line_MHz": 0.134}, "Pt": {"Vzz_1e21_V_per_m2": null}, "C1": {"Vzz_1e21_V_per_m2": 2.97, "asymmetry": 0.04}, "C2": {"Vzz_1e21_V_per_m2": -0.46, "asymmetry": 0.99}, "C3": {"Vzz_1e21_V_per_m2": -0.9, "asymmetry": 0.83}, "C4": {"Vzz_1e21_V_per_m2": -0.68, "asymmetry": 0.95}, "C5": {"Vzz_1e21_V_per_m2": 3.2, "asymmetry": 0.06}, "C6": {"Vzz_1e21_V_per_m2": 3.05, "asymmetry": 0.02}, "C7": {"Vzz_1e21_V_per_m2": 3.14, "asymmetry": 0.24}, "C8": {"Vzz_1e21_V_per_m2": 0.46, "asymmetry": 0.9}, "C9": {"Vzz_1e21_V_per_m2": 3.46, "asymmetry": 0.58}, "O": {"Vzz_1e21_V_per_m2": -13.2, "asymmetry": 0.43, "isotope": "17O", "quadrupole_coupling_size_MHz": 8.18, "highest_NQR_line_MHz": 2.37}, "Cl1": {"Vzz_1e21_V_per_m2": 17.6, "asymmetry": 0.23, "Vzz_axis": "towards a neighbouring Pt", "isotope": "35Cl", "quadrupole_coupling_size_MHz": 34.8, "highest_NQR_line_MHz": 17.6}, "Cl2": {"Vzz_1e21_V_per_m2": 16.3, "asymmetry": 0.17, "Vzz_axis": "towards a neighbouring Pt", "isotope": "35Cl", "quadrupole_coupling_size_MHz": 32.2, "highest_NQR_line_MHz": 16.2}}}, "ground_state": {"method": "r²SCAN+rVV10", "program": "dft", "energy_above_hull_meV_per_atom": 121, "magnetic_order": "none"}, "notes_on_the_results": {"notes": ["In 10²¹ V/m², Vzz comes out as +2.93 (asymmetry 0.41) at Pt. That isn't given as a value, since it's what is left of large parts that cancel, on which our codes have disagreed.", "By Löwdin's projections, Cl1's p orbital along the axis of Vzz holds 1.65 electrons, and the two across it 1.94 each on average; Cl2's p orbital along the axis of Vzz holds 1.67 electrons, and the two across it 1.94 each on average. These counts move charge from anions to cations, so they compare only between sites with like neighbours, and to about 0.03 electron. In our tests such counts followed large changes of a gradient, but not always those of about 10%.", "Where the asymmetry is near 1, Vzz's sign and axis say little.", "The remaining notes are on the crystal's structure and ground state.", "Its volume ends 7% smaller than in the measured structure from which it began. The calculation leaves out thermal and zero-point expansion."]}, "run_times": {"this_property": ["r²SCAN+rVV10 single point with electric field gradients (74 atoms, 72 k-points): 24 s on 16 vCPUs (AMD EPYC).", "r²SCAN+rVV10 single point (74 atoms, 72 k-points): 62 s on 16 vCPUs (Intel Xeon).", "Together these used 23 vCPU-minutes."]}}